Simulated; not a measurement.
{"formula": "Ni6Zn5Ge", "space_group": "Cmmm", "property": "optical response and colour of a metal", "method": {"name": "r²SCAN", "program": "dft", "known_error": "In our tests on 21 metals, its reflectance near 633 nm missed the measured one by 4 percentage points in the median, but by 19 to 28 in copper, TiN and AuAl₂, and in an earlier test by 38 in VN."}, "notes": ["The spectrum is that of independent particles, without local fields or spin–orbit coupling. The free electrons' damping isn't calculated, but taken as 0.1 eV. The transitions between bands are smeared by 0.1 eV, and their lifetimes, which would smooth peaks and dips, are left out.", "A reflectance is a flat surface's at normal incidence, and the colour is that of its mirror reflection in daylight. They and ε are means over polarisations. The film is free-standing and has that mean ε, and the sunlight is AM1.5G. The sphere is far smaller than the wavelength, and a value for a range is a mean over photon energy.", "The lowest plasmon is taken as the first energy at which ε₁ rises through zero with an ε₂ under 2, or under 5 if that zero is sharp. The strongest peak of energy loss can lie far higher. Over 8 eV ε₁ often grazes zero, so the plasmon can be many eV wide, and another zero could have counted. Its energy hasn't been tested against measurement."], "caution": "The crystal's structure or ground state is in some doubt; see the notes after the results.", "values": {"unscreened_plasma_energy_of_free_electrons_eV": 5.8, "least_unscreened_plasma_energy_over_polarisations_eV": 4.6, "polarisation_of_plasmon_and_onset": "along a", "lowest_plasmon_eV": 14.05, "interband_onset_eV": null, "reflectance_percent": {"450 nm": 40, "550 nm": 51, "633 nm": 56, "650 nm": 58}, "permittivity_at_633_nm": {"ε1": -5.2, "ε2": 12}, "interband_ε2": {"0.5 eV": 44, "0.75 eV": 19, "1 eV": 13, "1.25 eV": 14, "1.5 eV": 15, "2 eV": 11, "3 eV": 6.6, "5 eV": 8.5}, "plasmonic_quality_−ε1/ε2_at_633_nm": 0.43, "colour_CIELAB": {"L*": 77, "a*": 0, "b*": 12, "C*": 12}, "sunlight_absorbed_by_an_opaque_piece_percent": 38, "daylight_through_a_10_nm_film_percent": 38, "width_of_hyperbolic_range_eV": 0.0, "absorption_of_a_small_sphere_in_water_um2_per_um3": {"400 to 700 nm": 26, "700 to 1350 nm": 6.4}, "mean_interband_ε2_from_800_to_2500_nm": 18}, "structure": {"cell": {"a": 4.124, "b": 12.409, "c": 5.47}, "sites": [["Ni", "4k", 0, 0, 0.2585], ["Ni", "8n", 0, 0.3387, 0.2522], ["Zn", "2b", 0.5, 0, 0], ["Zn", "4i", 0, 0.1687, 0], ["Zn", "4j", 0, 0.1733, 0.5], ["Ge", "2c", 0.5, 0, 0.5]], "relaxed_in": "r²SCAN", "starting_structure": "a calculated one from the Alexandria database"}, "ground_state": {"method": "r²SCAN", "program": "dft", "energy_above_hull_meV_per_atom": 10, "magnetic_order": "none"}, "notes_on_the_results": {"notes": ["The free electrons' plasma energy is 5.80 eV (6.4 along a, 6.2 along b and 4.6 along c). The plasmon is given for light polarised along a, where the crystal conducts best. That polarisation's ε₁ first rises through zero at 3.01 eV, but with an ε₂ of 6.8 that is too damped to count as a plasmon. The lowest zero that is sharp, or has little loss, is the plasmon at 14.05 eV.", "Up to 8 eV, the mean ε₂ of the transitions between bands has local peaks of 13 at 4.4 eV and 8.3 at 6.5 eV. For light polarised along a, the ε₂ of the transitions between bands is already over 1 at 0.3 eV, the lowest energy that is looked at, so no onset is given. A clear window, in which it stays under 1 just above the plasmon, is looked for only where the plasmon lies under 5 eV.", "At 633 nm, depending on the polarisation, it reflects 58% along a, 59% along b and 53% along c, a contrast of 6 points.", "Between 0.5 and 5 eV, a small sphere of it in water absorbs with its most prominent peak at 2.89 eV, where its cross-section for each volume is 34 μm² per μm³ and ε is −0.90 + 7.4i for the polarisation that absorbs most. By 5 eV that cross-section has risen further, to 58. The sphere's plasmon needs ε₁ near −3.5 and a small ε₂.", "From 4.26 eV to 4.62 eV, ε₁ is negative for one polarisation and positive for another, and that is the widest of several such stretches. But to count as hyperbolic it has to be larger in size than ε₂ in both, and no such range is 0.05 eV wide. Within that stretch it comes nearest at 4.53 eV, where ε is −1.2 + 10i along a, −1.2 + 10i along b and 2.0 + 16i along c.", "The remaining notes are on the crystal's structure and ground state.", "The crystal lies 10 meV per atom above another structure of this formula, one built by analogy with a form of Ni₆Zn₅Si, in space group Immm."]}, "run_times": {"this_property": ["r²SCAN single point with independent-particle optics (12 atoms, 432 k-points, 216-point k-mesh for the optics, 170 bands, k·p interpolation between the k-points): 3.9 min on 4 vCPUs (Intel Xeon)."]}}